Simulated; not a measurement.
{"material": "amorphous SiO₂/largely crystalline HfO₂ with an oxide layer of Zr", "family": "dipole layers between amorphous silica and largely crystalline hafnia", "design": {"dopant": "Zr", "codopant": null, "share": 50}, "added_cations_1e14_per_cm2": {"Zr": 7.26}, "method": "Learned potentials made this structure. NEP89 quenched the two films, and PET-MAD relaxed them, and then, with every mass set to 25 u, melted the middle of the stack at 5000 K, held it at 3200 K for 4.5 ps, cooled it to 1400 K in 9 ps and then to 100 K, and relaxed it. r²SCAN at 500 eV (PAW, Γ point, dipole correction) then relaxed it for up to 12 steps, towards 0.12 eV/Å. Atoms tagged 0 stayed where the potentials put them, and those tagged 2 moved as one body. The undoped stacks' and crystalline oxides' values were calculated beforehand in the DFT code, with the same PAW files. A threshold shift is the vacuum step of a blank, which is the same stack with a layer of HfO₂, less this stack's.", "check_against_measurements": "This method missed its check: for six elements, differences between mean shifts were 0.32 V off, where 0.25 was allowed and predicting no change gives 0.44. That supports a large change's direction, and not its size. The other quantities are unchecked. No measured shift was compared for Zr.", "limits": "There is no silicon channel, gate metal or fixed charge, and the layer was put at the interface by hand. The potentials have no explicit long-range electrostatics. PET-MAD's energies favour large dipoles more than r²SCAN's do, so it probably exaggerates differences between layers. The slab's free faces can set its gap. The melt's height is fixed by an assumed volume for each oxide, which the added thickness mostly repeats.", "note": "This is one small glass. Its step scatters from glass to glass by 0.6 to 1.2 V, depending on the layer, so only the mean of many is a prediction. A state's shares are as the DFT code divides it among the atoms, and another division would give other shares.", "zero_of_the_shifts": "The blank only adds HfO₂ to HfO₂, which should shift nothing, yet its vacuum step lies 0.26 ± 0.05 V from that of the stack with no layer, for an unknown cause. So the zero of these shifts is unsure by about that much, and those from the blank were mostly more negative than the measured ones. This layer's mean shift is negative from the blank and positive from the stack with no layer, so the calculation doesn't show which way it moves a threshold.", "threshold_shift_of_all_cells_V": {"mean": -0.075, "standard_error": 0.065, "cells": 125, "mean_from_the_stack_with_no_layer": 0.199}, "r2SCAN": {"vacuum_step_hafnia_less_silica_eV": -1.331, "slab_gap_eV": 4.284, "highest_filled_state_shares": {"O": 0.95, "Si": 0.0, "Hf": 0.05, "Zr": 0.0}, "lowest_empty_state_shares": {"O": 0.31, "Si": 0.0, "Hf": 0.13, "Zr": 0.56}, "threshold_shift_V": -0.262, "largest_force_left_eV_per_angstrom": 0.098, "dopants": {"Zr": {"effective_coordination_number": 4.97, "oxygen_bond_angstrom": 2.068, "share_of_its_oxygens_on_Si": 0.34, "share_of_its_oxygens_on_Hf": 0.52}}, "Si_O_Si_bridges": 42, "oxygens_on_one_Si": 12, "O_O_bonds": 0}, "structure_from_the_learned_potentials": {"cell_angstrom": [10.5, 10.5, 29.0], "elements": "O O O Si O O Si O O Si Si Si O O Si Si O Si O Si O Si Si Si O O Si O Si O O O Si Si O O Si O O Si O O Si O O O O O O O O O O Si O Si Si O O Si O O O O O O O O Si O O O O O O O Hf Hf Hf Hf Hf Hf O Hf O Hf O O O O Hf O Hf O O O Hf O O Hf O O O O O O Hf Hf O O O O Hf Hf O O O O O O O O O O Hf O O O O O Hf Hf Hf Hf O Hf O Hf O O O O O Hf O O O Zr Zr O Zr O Zr O Zr O O O Zr O O O O Zr Zr O O O", "tags": "100100001000001110111101111100100010100001000010111100110001100001110101211222212111111212221122221122111111212121212111212221212211222212121221111111111111111111111111", "positions_angstrom": [[0.762, 1.565, 14.036], [1.394, 6.51, 7.369], [8.62, 4.161, 5.112], [1.012, 4.417, 11.799], [8.257, 10.079, 8.651], [5.277, 7.773, 5.583], [3.845, 8.242, 6.151], [9.301, 0.424, 6.55], [5.05, 8.372, 10.017], [4.896, 7.31, 8.862], [1.675, 0.043, 8.737], [8.517, 4.153, 8.24], [9.757, 8.275, 7.283], [2.667, 0.768, 7.7], [7.542, 0.726, 9.662], [6.662, 1.873, 13.848], [5.796, 2.218, 12.517], [6.628, 7.547, 6.437], [4.332, 5.963, 9.619], [2.908, 0.217, 11.758], [4.444, 4.25, 11.772], [7.721, 7.507, 12.686], [4.367, 3.67, 6.154], [5.608, 9.253, 11.225], [8.439, 8.276, 13.986], [10.316, 5.492, 11.598], [9.424, 6.196, 10.442], [0.363, 2.964, 11.589], [2.022, 5.938, 5.986], [6.277, 7.185, 8.004], [6.52, 10.382, 10.572], [3.202, 4.806, 6.02], [3.911, 0.792, 6.69], [8.727, 9.536, 7.201], [6.699, 2.081, 9.189], [3.847, 7.892, 7.755], [0.672, 10.432, 13.747], [3.892, 2.138, 5.732], [4.679, 3.568, 7.744], [0.535, 7.675, 8.089], [0.061, 2.708, 6.28], [8.18, 2.545, 13.812], [7.195, 4.681, 5.782], [7.486, 8.92, 6.369], [1.434, 8.998, 8.333], [0.747, 5.16, 5.27], [7.481, 4.619, 15.802], [3.81, 9.864, 5.909], [10.41, 7.026, 9.448], [8.606, 1.326, 10.71], [6.387, 8.351, 12.304], [4.343, 2.312, 10.061], [7.202, 4.192, 7.32], [10.064, 4.243, 5.931], [8.486, 7.252, 11.255], [3.613, 5.453, 11.0], [5.148, 2.332, 8.672], [7.341, 6.294, 5.721], [0.371, 0.977, 8.536], [4.482, 2.637, 11.655], [2.219, 0.124, 10.278], [2.702, 7.331, 5.397], [9.688, 4.899, 7.382], [8.979, 2.593, 8.356], [5.714, 4.137, 5.304], [2.164, 4.768, 10.691], [3.21, 1.78, 12.224], [8.545, 5.032, 9.63], [9.943, 1.676, 7.404], [3.444, 6.563, 12.15], [5.21, 1.019, 7.685], [4.32, 9.961, 11.877], [9.941, 0.915, 23.888], [9.767, 6.74, 16.546], [2.967, 1.971, 19.782], [1.192, 3.308, 21.872], [2.944, 4.725, 22.354], [1.192, 2.062, 23.46], [8.197, 7.307, 23.464], [10.179, 5.619, 18.273], [6.444, 4.726, 22.353], [8.107, 3.235, 19.723], [1.468, 6.96, 18.078], [8.168, 8.345, 19.839], [1.35, 4.413, 18.288], [1.173, 8.214, 16.33], [6.594, 7.189, 19.708], [8.203, 8.556, 21.881], [0.594, 9.405, 17.992], [1.193, 5.836, 22.073], [9.944, 9.971, 22.366], [1.195, 8.557, 21.88], [1.123, 2.952, 19.734], [8.738, 4.241, 18.002], [9.948, 8.604, 23.843], [2.943, 8.605, 23.836], [8.193, 2.06, 23.458], [2.941, 3.358, 23.829], [4.476, 7.053, 17.974], [4.479, 3.024, 16.384], [9.942, 3.356, 23.834], [4.692, 0.587, 22.07], [9.956, 9.705, 20.224], [6.476, 9.698, 20.274], [6.975, 7.865, 16.179], [2.994, 7.19, 20.091], [4.861, 8.115, 19.818], [3.037, 5.72, 18.662], [4.695, 5.84, 22.065], [4.408, 4.229, 18.023], [6.441, 3.357, 23.824], [3.061, 4.487, 20.264], [2.941, 9.974, 22.363], [6.399, 0.395, 18.537], [2.948, 6.163, 23.882], [6.429, 4.369, 20.214], [8.195, 0.583, 22.074], [9.982, 4.471, 20.202], [2.825, 1.969, 16.168], [6.399, 1.866, 19.971], [2.943, 0.917, 23.885], [7.465, 6.097, 13.426], [1.191, 0.585, 22.075], [4.69, 3.313, 21.87], [6.442, 9.974, 22.362], [9.789, 1.927, 19.83], [6.445, 6.163, 23.881], [1.084, 1.464, 18.184], [8.199, 3.308, 21.872], [8.196, 5.836, 22.07], [9.765, 0.478, 18.352], [4.757, 3.091, 19.766], [4.691, 2.063, 23.454], [4.696, 7.309, 23.46], [9.944, 6.161, 23.886], [9.944, 4.723, 22.358], [4.732, 9.622, 18.488], [1.195, 7.308, 23.465], [7.911, 1.897, 18.017], [6.446, 8.605, 23.834], [2.588, 9.819, 19.957], [4.694, 8.562, 21.878], [6.44, 0.916, 23.883], [1.148, 8.374, 19.728], [10.371, 3.55, 15.872], [1.631, 4.466, 13.329], [6.031, 2.416, 15.255], [9.473, 1.804, 12.343], [8.058, 6.441, 15.342], [4.495, 7.322, 14.977], [2.889, 0.47, 18.236], [6.126, 10.215, 16.477], [1.56, 3.124, 14.988], [9.046, 0.702, 16.221], [3.238, 6.095, 14.106], [4.744, 1.656, 17.987], [3.425, 4.327, 15.233], [1.987, 10.033, 12.892], [7.818, 9.781, 15.422], [6.954, 0.289, 13.943], [2.926, 9.272, 16.664], [8.116, 9.66, 18.281], [9.805, 7.145, 19.554], [4.896, 8.449, 16.539], [8.487, 2.987, 16.242], [1.742, 6.846, 15.038], [0.458, 9.514, 15.033], [9.877, 10.428, 12.79]]}, "structure_after_r2SCAN": {"cell_angstrom": [10.5, 10.5, 29.0], "elements": "O O O Si O O Si O O Si Si Si O O Si Si O Si O Si O Si Si Si O O Si O Si O O O Si Si O O Si O O Si O O Si O O O O O O O O O O Si O Si Si O O Si O O O O O O O O Si O O O O O O O Hf Hf Hf Hf Hf Hf O Hf O Hf O O O O Hf O Hf O O O Hf O O Hf O O O O O O Hf Hf O O O O Hf Hf O O O O O O O O O O Hf O O O O O Hf Hf Hf Hf O Hf O Hf O O O O O Hf O O O Zr Zr O Zr O Zr O Zr O O O Zr O O O O Zr Zr O O O", "tags": "100100001000001110111101111100100010100001000010111100110001100001110101211222212111111212221122221122111111212121212111212221212211222212121221111111111111111111111111", "positions_angstrom": [[0.636, 1.468, 13.844], [1.394, 6.51, 7.369], [8.62, 4.161, 5.112], [0.952, 4.351, 11.574], [8.257, 10.079, 8.651], [5.277, 7.773, 5.583], [3.845, 8.242, 6.151], [9.301, 0.424, 6.55], [4.923, 8.365, 10.024], [4.896, 7.31, 8.862], [1.675, 0.043, 8.737], [8.517, 4.153, 8.24], [9.757, 8.275, 7.283], [2.667, 0.768, 7.7], [7.49, 0.721, 9.605], [6.66, 1.797, 13.618], [5.747, 2.231, 12.36], [6.628, 7.547, 6.437], [4.355, 5.911, 9.523], [2.897, 0.215, 11.746], [4.288, 4.276, 11.734], [7.678, 7.49, 12.523], [4.367, 3.67, 6.154], [5.552, 9.27, 11.176], [8.398, 8.217, 13.82], [10.281, 5.468, 11.523], [9.402, 6.198, 10.378], [0.31, 2.91, 11.316], [2.022, 5.938, 5.986], [6.277, 7.185, 8.004], [6.426, 10.374, 10.445], [3.202, 4.806, 6.02], [3.911, 0.792, 6.69], [8.727, 9.536, 7.201], [6.687, 2.117, 9.177], [3.847, 7.892, 7.755], [0.586, 10.332, 13.531], [3.892, 2.138, 5.732], [4.679, 3.568, 7.744], [0.535, 7.675, 8.089], [0.061, 2.708, 6.28], [8.139, 2.542, 13.614], [7.195, 4.681, 5.782], [7.486, 8.92, 6.369], [1.434, 8.998, 8.333], [0.747, 5.16, 5.27], [7.268, 4.552, 15.543], [3.81, 9.864, 5.909], [10.426, 7.005, 9.425], [8.52, 1.319, 10.662], [6.343, 8.34, 12.204], [4.278, 2.32, 10.016], [7.202, 4.192, 7.32], [10.064, 4.243, 5.931], [8.471, 7.298, 11.116], [3.501, 5.43, 10.82], [5.148, 2.332, 8.672], [7.341, 6.294, 5.721], [0.371, 0.977, 8.536], [4.389, 2.659, 11.596], [2.227, 0.119, 10.269], [2.702, 7.331, 5.397], [9.688, 4.899, 7.382], [8.979, 2.593, 8.356], [5.714, 4.137, 5.304], [2.088, 4.71, 10.447], [3.143, 1.793, 12.209], [8.5, 5.041, 9.607], [9.943, 1.676, 7.404], [3.236, 6.583, 11.901], [5.21, 1.019, 7.685], [4.332, 10.02, 11.894], [9.816, 0.847, 23.492], [9.647, 6.678, 16.24], [2.845, 1.886, 19.392], [1.066, 3.24, 21.476], [2.819, 4.658, 21.957], [1.066, 1.995, 23.064], [8.072, 7.24, 23.067], [10.08, 5.534, 17.934], [6.318, 4.659, 21.956], [7.976, 3.16, 19.345], [1.348, 6.88, 17.742], [8.049, 8.278, 19.434], [1.256, 4.328, 17.869], [1.067, 8.11, 16.007], [6.478, 7.123, 19.311], [8.078, 8.489, 21.484], [0.556, 9.37, 17.651], [1.068, 5.768, 21.676], [9.819, 9.904, 21.97], [1.07, 8.49, 21.484], [1.024, 2.891, 19.343], [8.618, 4.188, 17.655], [9.822, 8.536, 23.446], [2.818, 8.538, 23.44], [8.068, 1.993, 23.062], [2.816, 3.29, 23.432], [4.341, 6.99, 17.595], [4.419, 2.926, 16.063], [9.817, 3.289, 23.437], [4.567, 0.52, 21.673], [9.82, 9.648, 19.829], [6.376, 9.625, 19.87], [6.855, 7.794, 15.947], [2.883, 7.098, 19.725], [4.739, 8.039, 19.424], [2.931, 5.642, 18.279], [4.569, 5.772, 21.669], [4.309, 4.148, 17.666], [6.315, 3.289, 23.428], [2.918, 4.4, 19.871], [2.816, 9.906, 21.966], [6.279, 0.329, 18.164], [2.822, 6.095, 23.485], [6.304, 4.295, 19.82], [8.07, 0.516, 21.678], [9.896, 4.417, 19.814], [2.76, 1.864, 15.858], [6.276, 1.784, 19.623], [2.817, 0.85, 23.488], [7.394, 6.048, 13.184], [1.065, 0.518, 21.679], [4.565, 3.246, 21.473], [6.317, 9.907, 21.965], [9.677, 1.875, 19.456], [6.319, 6.096, 23.484], [0.967, 1.427, 17.797], [8.073, 3.24, 21.476], [8.07, 5.769, 21.673], [9.679, 0.42, 18.0], [4.641, 3.005, 19.394], [4.566, 1.995, 23.058], [4.571, 7.242, 23.063], [9.818, 6.094, 23.489], [9.819, 4.655, 21.961], [4.611, 9.548, 18.107], [1.069, 7.241, 23.068], [7.766, 1.838, 17.671], [6.32, 8.538, 23.437], [2.485, 9.74, 19.592], [4.569, 8.494, 21.481], [6.315, 0.849, 23.486], [1.043, 8.293, 19.367], [10.234, 3.534, 15.524], [1.589, 4.347, 13.086], [6.032, 2.278, 15.042], [9.491, 1.762, 12.216], [7.912, 6.35, 15.118], [4.48, 7.211, 14.614], [2.756, 0.392, 17.852], [6.001, 10.159, 16.101], [1.467, 3.061, 14.755], [8.998, 0.683, 15.914], [3.19, 5.98, 13.823], [4.64, 1.572, 17.648], [3.352, 4.22, 14.96], [2.01, 9.969, 12.865], [7.781, 9.702, 15.222], [7.037, 0.235, 13.655], [2.81, 9.189, 16.262], [8.016, 9.586, 17.836], [9.693, 7.092, 19.186], [4.784, 8.392, 16.156], [8.349, 2.937, 15.914], [1.708, 6.717, 14.794], [0.239, 9.4, 14.776], [9.92, 10.334, 12.43]]}, "run_times": ["melt and quench of 2 cells with the learned potential PET-MAD, 64 runs (168 atoms): 2,068 to 5,684 s each on 4 vCPUs (AMD EPYC, Intel Xeon).", "r²SCAN relaxation, 127 runs (168 atoms): 86 to 1,013 s each on 16 vCPUs (AMD EPYC, Intel Xeon).", "HSE06 single point, 4 runs (168 atoms): 453 to 601 s each on 16 vCPUs (AMD EPYC)."]}